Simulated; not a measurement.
{"material": "Ce(111) on Ti-ended Ti₃AlC₂(0001) (312 MAX structure)", "family": "metal films on conducting carbides and nitrides", "design": {"metal": "Ce(111)", "substrate": "Ti3AlC2(0001):Ti"}, "method": "The DFT code. r²SCAN+rVV10 with PAW at 450 eV, with spin where the film is Fe, Co, Ni or Cr. A film of four planes (six for Ga, Sb and Bi) is strained to share a cell with the ceramic's slab, usually of up to 140 atoms. PET-MAD picks the best of 16 placings, and DFT relaxes the ceramic's upper half and the film's two nearest planes, with the rest of the film rigid. Each material's crystal and surface energy were calculated once beforehand, and aren't among a design's timed runs.", "check_against_measurements": {"summary": "The work of adhesion was compared with published wetting, mostly read at second hand (Samsonov 1980, Xiao 1996, Nicholas 1998, Frage 2002, and others). Nearly all is of liquid drops, whose works were divided by 0.78, the median ratio of the liquids' measured tensions to the calculated surface energies. Only six pairs on these crystals were scored, too few for a verdict. Changes between Ag, Cu, Co and Ni on TiN were 0.89 J/m² off, against 1.68 for predicting none. The one change of substrate was 2.7 J/m² off, against a single doubtful angle for Co on ZrN, so the least change is supported only for a change of metal. On TiN and TiC, Ag, Cu, Co and Sn came out 0.5 to 1.2 J/m² too high. Pairs that reacted in the laboratory or were disputed were left out, though some are allowed here, such as Co on TiC. The angle was not scored, and the height is unchecked. Those six are all on the rock salt structure. Two that were found later, Cu on Mo₂C and Ag on Ti₂SnC, were missed by 0.1 and 0.2 J/m². The second was calculated to wet fully, so its value is just twice silver's surface energy. The other structures are unchecked, as are films of Sb, Bi and compounds.", "properties": {"work of adhesion": {"bar": "missed, with an error in a change of 1.30 J/m² where at most 0.45 was allowed, on 4 independent changes where 8 were needed", "least_change_taken_as_resolved": "1.5 J/m²"}}}, "no_result": "A structure did not settle.", "run_times": ["search of a film's placings with PET-MAD (204 atoms): 86 s on 16 vCPUs (AMD EPYC).", "r²SCAN+rVV10 relaxation of a slab, 7 runs (204 atoms): 5,087 to 6,434 s each on 60 vCPUs (AMD EPYC, Intel Xeon).", "r²SCAN+rVV10 relaxation of a slab (156 atoms): 85 s on 16 vCPUs (AMD EPYC).", "r²SCAN+rVV10 relaxation of a slab (48 atoms): 3,891 s on 16 vCPUs (Intel Xeon)."]}